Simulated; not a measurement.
{"formula": "MnAuSe2", "space_group": "Ibam", "property": "Mössbauer parameters", "of": {"nucleus": "197Au"}, "method": {"name": "r²SCAN+rVV10", "program": "dft", "known_error": "Those of linear gold(I) were 11 to 38% too small, and those of square-planar gold(III) up to 1.9 mm/s off, most of all where the measured one is near zero. These runs use the DFT code's usual PAW data, as the ground state did."}, "notes": ["The hyperfine field rests on the calculated magnetic order, leaves out its orbital and dipolar parts, which can be as large, and isn't given as a value. It has hardly been tested at this nucleus, and may be several times off.", "Spin–orbit coupling is left out, which can move the gradients at and beside Au. In our tests it moved some heavy elements' by next to nothing, and Bi's in Bi₂Se₃ by over half.", "The gradients are those of the magnetic state, whose order, uneven filling of the orbitals or slight distortion can give a site a gradient or an asymmetry that the structure's symmetry forbids.", "The remaining notes are on the crystal's structure and ground state.", "Without a U, r²SCAN+rVV10 can turn an insulating sulfide or selenide with moments into a metal, as r²SCAN did GaV₄S₈ in our tests, though most such metals had no gap in HSE06 either.", "r²SCAN+rVV10 can give a metal moments that are too large, or that the real one lacks, and can choose the wrong order."], "values": {"sites": {"Au": {"isomer_shift_mm_per_s": null, "quadrupole_splitting_mm_per_s": -4.33, "Vzz_1e21_V_per_m2": -40.0, "asymmetry": 0.37, "Vzz_axis": "towards a neighbouring Se", "contact_hyperfine_field_T": null}}}, "structure": {"cell": {"a": 5.317, "b": 11.344, "c": 6.151}, "sites": [["Mn", "4a", 0, 0, 0.25], ["Au", "4d", 0.5, 0, 0], ["Se", "8j", 0.1606, 0.1473, 0]], "relaxed_in": "r²SCAN+rVV10", "starting_structure": "a calculated one from the Alexandria database"}, "ground_state": {"method": "r²SCAN+rVV10", "program": "dft", "energy_above_hull_meV_per_atom": 79, "magnetic_order": "antiferromagnetic"}, "notes_on_the_results": {"notes": ["The parameters are for atoms at rest. Velocities are for the γ ray of 77.3 keV. The splitting has the sign of eQVzz, for the ground level's tabulated quadrupole moment Q of +547 mb (Stone, IAEA, INDC(NDS)-0833, 2021).", "At Au the isomer shift comes out as +1.95 mm/s.", "At Au the calculation gives a contact hyperfine field of zero.", "By Löwdin's projections in the DFT code, Au's d orbitals hold 9.68 electrons, and dxy + dx²−y² − (dxz + dyz)/2 − dz² is +0.20, with z along the axis of Vzz. These counts move charge from anions to cations, so they compare only between sites with like neighbours, and to about 0.03 electron. A positive imbalance makes Vzz more positive, but uneven p orbitals, which aren't counted, often outweigh it.", "The isomer shift is against a source in Pt, from the density at the nucleus by a straight line that is fitted to the measured shifts of 12 sites. It misses those by nearly a fifth of their range, so the shift isn't given as a value.", "The remaining notes are on the crystal's structure and ground state.", "The crystal's relaxation began in space group C2/c with 8 atoms in the primitive cell, and ended within 0.03 Å of the higher symmetry of space group Ibam."]}, "run_times": {"this_property": ["r²SCAN+rVV10 single point with electric field gradients (16 atoms, 504 k-points, spin-polarised): 97 s on 16 vCPUs (Intel Xeon).", "r²SCAN+rVV10 single point with electric field gradients on a coarser k-mesh as a check (16 atoms, 252 k-points, spin-polarised): 84 s on 16 vCPUs (Intel Xeon).", "r²SCAN+rVV10 single point (16 atoms, 252 k-points, spin-polarised): 86 s on 16 vCPUs (AMD EPYC).", "Together these used 71 vCPU-minutes."]}}